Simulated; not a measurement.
{"formula": "Pd(IO3)2", "space_group": "Pbca", "property": "an insulator's quasiparticle gap, as photoemission measures it", "method": {"name": "G₀W₀, starting from the crystal as relaxed in r²SCAN+rVV10", "program": "dft", "settings": {"start": "PBE"}, "as_run": ["G₀W₀ from PBE, by the DFT code, on the structure that r²SCAN+rVV10 relaxed in the DFT code, with the screening's full dependence on frequency and without spin–orbit coupling or phonons."], "by_quantity": ["band gap, least direct gap: G₀W₀ from PBE"], "in_general": "One step of many-body perturbation theory corrects a starting functional's band edges for screened exchange and correlation. Excitons, phonons and spin–orbit coupling, which usually lower absorption edges, are left out. Started from r²SCAN it averaged 0.1 eV above 24 simple solids' measured gaps, and started from HSE06 0.3, scattering by 0.2. From r²SCAN, shallow filled d levels left gaps too narrow, by 1.4 eV in CuCl and 0.5 in ZnO, probably partly because our basis is incomplete. The DFT code calculates the quasiparticle levels. Our own scripts extrapolate them in plane waves and k-points, interpolate the corrections onto the crystal's denser bands, and for heavy atoms may estimate spin–orbit coupling from its effect in r²SCAN.", "caveats": ["One step of GW depends on its start. From PBE it usually leaves gaps too narrow, most with shallow filled d levels, or where it more than doubles PBE's gap."]}, "notes": ["G₀W₀ from PBE, by the DFT code, on the structure that r²SCAN+rVV10 relaxed in the DFT code, with the screening's full dependence on frequency and without spin–orbit coupling or phonons."], "caution": "Some of these results are doubtful; see the notes after them.", "values": {"band_gap_by_G₀W₀_from_PBE_in_eV": 2.43, "least_direct_gap_by_G₀W₀_from_PBE_in_eV": 2.55, "excess_of_the_least_direct_gap_over_the_band_gap_by_G₀W₀_from_PBE_in_eV": 0.11}, "structure": {"cell": {"a": 5.858, "b": 5.947, "c": 14.876}, "sites": [["Pd", "4a", 0, 0, 0], ["I", "8c", 0.0355, 0.076, 0.3482], ["O", "8c", 0.1178, 0.6764, 0.6054], ["O", "8c", 0.1849, -0.0138, 0.4495], ["O", "8c", 0.2429, 0.7216, 0.2853]], "relaxed_in": "r²SCAN+rVV10", "starting_structure": "a measured one from the Crystallography Open Database"}, "notes_on_the_results": {"notes": ["Band gap by G₀W₀: 2.43 eV, indirect, from the zone-boundary point k = (0.5, 0.5, 0.5) to a point near k = (0, 0.25, 0). The least direct gap is 2.55 eV, at a point near k = (0, 0.22, 0). Here k is in the reciprocal axes of the conventional cell.", "In PBE, G₀W₀'s two edge states lie 1.05 eV apart. With bare exact exchange in place of PBE's exchange and correlation they would lie 11.0 eV apart, so screening takes back 8.6 eV. The quasiparticles' weights Z are 0.70 at the top and 0.73 at the bottom.", "Convergence: 16 k-points, with the screening and the empty bands cut off at 100 eV, give an unconverged 2.34 eV. Extrapolating the mesh, from 4 and 16 points, changes that by 0.00 eV. Extrapolating the basis, by runs with harder PAW files and cutoffs of up to 260 eV on a coarser mesh, and by a remainder that is fitted to higher cutoffs in small cells, changes it by +0.09 eV. An edge lies between the mesh's points, where the correction is interpolated. The numerical error is about ±0.07 eV, mostly from the basis.", "Spin–orbit coupling narrows r²SCAN's gap by 0.04 eV."], "on_the_method": {"caveats": ["An edge lies between the mesh's points, where the correction is interpolated. The numerical error is about ±0.07 eV, mostly from the basis."], "uncertainty_of_the_calculation": {"band gap": "0.07 eV"}}}, "run_times": {"this_calculation": ["G₀W₀@PBE quasiparticle energies with their ground state, 2 runs (36 atoms, 1,353 bands, 100 eV screening cutoff): 7.7 min (2 k-points) and 17 min (4 k-points) on 4 vCPUs (Intel Xeon).", "G₀W₀@PBE quasiparticle energies with their ground state, 2 runs (36 atoms): 17 min (2 k-points, 5,110 bands, 260 eV screening cutoff) and 31 min (16 k-points, 1,353 bands, 100 eV screening cutoff) on 60 vCPUs (AMD EPYC).", "G₀W₀@PBE quasiparticle energies with their ground state, 2 runs (36 atoms, 2 k-points): 2.8 min (1,442 bands, 105 eV screening cutoff) and 9.6 min (2,670 bands, 165 eV screening cutoff) on 16 vCPUs (AMD EPYC).", "r²SCAN+rVV10 single point with band energies (36 atoms, 18 k-points, bands at 5 k-points): 13 s on 16 vCPUs (Intel Xeon).", "r²SCAN single point (36 atoms, 18 k-points): 19 s on 4 vCPUs (AMD EPYC).", "r²SCAN single point (36 atoms, 80 k-points): 33 s on 16 vCPUs (Intel Xeon).", "r²SCAN single point with band energies, 3 runs (36 atoms, 18 k-points): from 10 s (bands at 10 k-points) to 27 s (bands at 50 k-points) on 16 vCPUs, summing to 51 s.", "r²SCAN+SOC single point with band energies (36 atoms, 18 k-points, with a search for the band edges over many further k-points): 55 s on 16 vCPUs (AMD EPYC).", "Together these used 53 vCPU-hours."]}}